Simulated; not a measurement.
{"formula": "TiO2", "space_group": "P4_2/mnm", "property": "doping limits", "method": {"name": "r²SCAN supercells of the charged native defects, at one k-point, corrected for their size, and set against HSE06's band edges, with the energies of some that come near setting a limit from a larger supercell of 192 atoms", "program": "VASP 6.6.1, with our DFT code for the band edges and the permittivity, and pydefect 0.10.1 for the correction", "known_error": "Where two crystals' limits differed by 0.75 eV or more, the one with the lower value had reached the higher measured carrier density in 26 of 26 p-type pairs, mostly against three oxides, and 36 of 47 n-type ones, and in wide gaps the limits can be too hopeful by 0.7 eV or more."}, "notes": ["A limit is the Fermi level at which the first of these native defects costs nothing, and says nothing of whether a dopant dissolves or is shallow.", "Aligned by the mean electrostatic potential, HSE06's valence-band top lies 0.62 eV below r²SCAN's, and its conduction-band bottom 0.57 eV above r²SCAN's, whose gap is 2.19 eV with the supercell's settings. HSE06 can make a gap this wide too narrow, and both limits too hopeful. In our tests the limits were up to 0.7 eV too hopeful in main-group oxides and nitrides, and the gaps fell shortest in salts, while those of titanates and a tantalate were about right. The chemical potentials are bounded by the crystal's competing phases, calculated in our DFT code with r²SCAN at 0 K, and by O₂ at 1000 K and 1 bar, with free energies from CODATA and the NIST-JANAF tables. Any lower form of its own formula is ignored.", "The remaining notes are on the crystal's structure and ground state.", "A real form can lie above another if it is made at high pressure or temperature. DFT can also misrank two forms, as r²SCAN puts rutile above anatase, and hcp Co above bcc.", "The gap in r²SCAN is typically 20 to 30% too narrow, by our tests."], "structure": {"cell": {"a": 4.597, "c": 2.954}, "sites": [["Ti", "2a", 0, 0, 0], ["O", "4f", 0.3046, 0.3046, 0]], "relaxed_in": "r²SCAN", "starting_structure": "a measured one from the Crystallography Open Database"}, "values": {"host_band_gap_eV": 3.38, "p_type_limit_above_valence_band_eV": 1.24, "n_type_limit_below_conduction_band_eV": -0.35, "growth_for_these_limits": "the best for each doping"}, "ground_state": {"method": "r²SCAN", "program": "our DFT code", "energy_above_hull_meV_per_atom": 14, "magnetic_order": "none"}, "notes_on_the_results": {"notes": ["The limits are from vacancies of Ti and O; interstitial Ti and O; the antisites O on Ti and Ti on O. Net charges are in brackets, with any spin. With its electrons paired, each is taken at its usual charges, or, if it has none, at growing charges of both signs, up to one that is too great for it, and beyond 4 only as far as its ions' full charges lead. Unpaired electrons are tried where one of those states has a level for them. A listed state needn't be the defect's stable one anywhere in the gap, and at a high charge may include carriers that the host traps beside it. The supercell has 78 atoms, and its images lie 9.7 Å apart. There, at one mean-value k-point, away from Γ, VASP relaxed 32 defect structures with PBEsol, and then, with r²SCAN, each defect's best at each charge that it held. A relaxation stops, often at its first step in the second functional, once it is predicted to gain under 4 meV more in the first or 8 meV in the second, and that gain is counted. One that runs out of steps may have up to 50 meV left. The size correction (after Kumagai and Oba) uses a static permittivity of over 200.", "With r²SCAN, VASP also relaxed the defects that come within 0.2 eV of setting a limit in a larger supercell, of 192 atoms whose images lie 13.0 Å apart, and corrected them likewise. That changed their energies by +0.05 eV for interstitial Ti (4+), +0.60 eV for Ti on O (6+) and +0.38 eV for the Ti vacancy (4−). The results include those changes, while the structures and the other defects' energies are the first cell's. The first cell alone gave a p-type limit of 1.25 eV and an n-type limit of −0.25 eV. In our tests, doubling the cell once more moved such defects' pinning levels by 0.03 eV on average, either way, and by 0.16 at most.", "p-type limit: 1.24 eV, counted from the valence-band top into the gap. With the Fermi level there, interstitial Ti (4+) costs nothing. This is in the growth that favours p-type doping most, with chemical potentials, counted from the elements at 0 K, of −7.74 eV for Ti and −1.10 eV for O, in equilibrium with O₂ gas at 1000 K and 1 bar.", "In that growth, with the Fermi level at the valence-band top, the formation energies, in the order in which the donors would pin it, are −4.95 eV for interstitial Ti (4+), −6.46 eV for Ti on O (6+), −1.86 eV for the O vacancy (2+), −2.22 eV for interstitial Ti (3+, spin 1/2), −3.46 eV for Ti on O (5+, spin 1/2), −0.67 eV for Ti on O (4+), 2.11 eV for Ti on O (3+, spin 1/2) and 5.01 eV for Ti on O (2+). Interstitial Ti (4+) has 6 O at 1.86 to 2.01 Å.", "n-type limit: −0.35 eV, counted from the conduction-band bottom into the gap, and so inside the band. Only with the Fermi level there would the Ti vacancy (4−) cost nothing. In a gap this wide, the error in that edge leaves it open whether n-type doping is hindered. This is in the growth that favours n-type doping most, with chemical potentials, counted from the elements at 0 K, of −2.50 eV for Ti and −3.72 eV for O, in equilibrium with solid Ti₉O₁₇ from the Materials Project and solid Ti₈O₁₅ from the Materials Project.", "In that growth, with the Fermi level at the conduction-band bottom, the formation energies, in the order in which the acceptors would pin it, are 1.40 eV for the Ti vacancy (4−), 6.01 eV for O on Ti (6−), 2.45 eV for interstitial O (2−), 7.06 eV for O on Ti (5−, spin 1/2), 6.44 eV for O on Ti (4−), 8.60 eV for O on Ti (3−, spin 1/2), 11.39 eV for O on Ti (2−) and 13.08 eV for O on Ti (−, spin 1/2). Where a defect costs more at a greater charge, by these energies it never takes that charge with the Fermi level in the gap. Around the Ti vacancy (4−), its 6 nearest O (at first 1.95 to 1.98 Å away) move about 0.15 Å outwards.", "O on Ti (2+) and O on Ti (+) are left out, since each doesn't hold that charge here, and takes electrons from the valence band or from distant atoms. Ti on O (2−) and Ti on O (−) are left out, since each doesn't hold that charge here, and gives electrons to the conduction band or to distant atoms. Whether a defect holds a charge was tested only in PBEsol or r²SCAN, so a state that is left out might be held with the Fermi level between r²SCAN's band edge and HSE06's. The n-type limit lies beyond r²SCAN's own band edge, so such a state could pin the Fermi level sooner.", "The remaining notes are on the crystal's structure and ground state.", "The crystal lies 14 meV per atom above another structure of this formula, a measured one (COD 7206075) in space group I4_1/amd."]}, "run_times": {"this_property": ["Our DFT code, r²SCAN single point (6 atoms, 144 k-points): 5 s on 4 vCPUs (AMD EPYC).", "Our DFT code, HSE06 single point with band energies (6 atoms, 200 k-points, bands at 3 k-points): 17 s on 16 vCPUs (AMD EPYC).", "Our DFT code, r²SCAN single point with band energies (6 atoms, 490 k-points, bands at 4 k-points): 9 s on 4 vCPUs (Intel Xeon).", "Our DFT code, r²SCAN DFPT Γ-point phonons, permittivity and Born charges with their ground state (6 atoms, 216 k-points, 216-point k-mesh for the density and further k-points of its own for the field's response): 23 s on 4 vCPUs (AMD EPYC).", "Our DFT code, r²SCAN DFPT Γ-point phonons with their ground state (6 atoms, 882 k-points): 14 s on 16 vCPUs (AMD EPYC).", "pydefect, finite-size charge corrections, 51 runs: 2 to 4 s each on 4 vCPUs, summing to 2.0 min.", "Its runs, timed or not, include those on the perfect crystal, and any on an element, but not those behind its hull of competing phases."]}}